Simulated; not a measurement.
{"formula": "LaO(NO3)", "space_group": "Pmmn", "property": "elastic stiffness", "method": {"name": "r²SCAN, from the stresses under small strains with the atoms relaxed, at 0 K", "program": "dft", "known_error": "In our tests of r²SCAN on semiconductors and insulators without moments, the bulk modulus was typically 6% from the measured one (167 crystals), and the shear modulus 4%, mostly too high (57)."}, "notes": ["The remaining notes are on the crystal's structure and ground state.", "The gap in r²SCAN is typically 20 to 30% too narrow, by our tests."], "caution": "Some of these results are doubtful; see the notes after them.", "values": {"bulk_modulus_GPa": null, "shear_modulus_GPa": null, "young_modulus_GPa": null, "poisson_ratio": null, "elastically_stable": null, "elastic_constants_GPa": null, "density_g_per_cm3": 4.65}, "structure": {"origin_choice": 2, "cell": {"a": 4.025, "b": 4.77, "c": 8.069}, "sites": [["La", "2a", 0.25, 0.25, 0.1307], ["N", "2a", 0.25, 0.25, 0.6308], ["O", "2a", 0.25, 0.25, 0.4794], ["O", "2b", 0.25, 0.75, 0.0272], ["O", "4e", 0.25, 0.024, 0.7115]], "relaxed_in": "r²SCAN", "starting_structure": "a calculated one from the Materials Project"}, "ground_state": {"method": "r²SCAN", "program": "dft", "energy_above_hull_meV_per_atom": 40, "magnetic_order": "none"}, "notes_on_the_results": {"notes": ["A strain of about 1% moves atoms by up to 0.35 Å, and that cell ends about 3 meV per atom below the relaxed crystal. So the crystal is unstable, or only a small barrier keeps it from a lower structure, and there are no reliable elastic constants. Atoms of the site O1, counting that element's sites in the structure's order, move furthest, one of them roughly along b, under the strain ε₁ = +1%, ε₄ = +1.5% (x along a and y in the plane of a and b).", "A linear fit to the stresses all the same gives, in GPa, C₁₁ = 137, C₁₂ = 62.8, C₁₃ = 74.1, C₂₂ = 150, C₂₃ = 57.2, C₃₃ = 80.5, C₄₄ = −1.2, C₅₅ = 15.4, C₆₆ = 46.6 (atoms relaxed under strains of about 1%, x along a and y in the plane of a and b). By those the crystal would be mechanically unstable, but such a fit can't show that it is. These numbers may be far off, and don't count as results.", "That fit includes the lower structure's stress, so its numbers aren't this crystal's.", "The remaining notes are on the crystal's structure and ground state.", "The crystal lies 40 meV per atom above another structure of this formula, one built by analogy with a form of YNO₄, in space group Pcca."]}, "run_times": {"this_property": ["r²SCAN relaxation in a fixed cell for the elastic constants, 4 runs (12 atoms, 108 k-points): from 15 s (6 steps) to 50 s (10 steps) on 4 vCPUs, summing to 2.0 min.", "r²SCAN relaxation in a fixed cell for the elastic constants, 2 runs (12 atoms, 108 k-points): 9 s (6 steps) and 11 s (10 steps) on 16 vCPUs.", "Together these used 14 vCPU-minutes."]}}